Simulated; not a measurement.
{"reaction": "Te(NCO)2 → Te(NCO) + NCO", "what": "Loss of NCO from bis(isocyanato)tellurium as a radical, in the gas", "ligands": {"NCO": "isocyanato"}, "about": "Each species is calculated as one uncharged molecule in vacuum, in its lowest form found, whatever its form in a real solid, liquid or vapour. Molecules are chosen to fill series, and some have never been made.", "series": ["Loss of NCO from M(NCO)2 as a radical, in the gas", "Loss of X from TeX2 as a radical, in the gas", "Loss of NCO from Te(NCO)Z as a radical, in the gas"], "method": {"program": "The DFT code, in Gaussian basis sets, with all electrons and scalar relativity (X2C).", "structures": "Shapes, conformers and spins were searched with the learned potential OrbMol-v2. The lowest few of each spin were then relaxed in PBE0-D3(BJ), which also gave the harmonic vibrations. That used x2c-TZVPPall on C and H, and the energies' basis on other atoms.", "energies": "Single points on those structures, each with a search for lower electronic states, in x2c-TZVPPall (quadruple zeta from K on) with added diffuse functions, and with no counterpoise correction. Open shells are unrestricted, and so is a singlet where that lowers it. Each species has the spin that is lowest in ωB97M-V, which is the main method. ωB97M(2) is a double hybrid.", "CCSD(T)": "On restricted Hartree–Fock orbitals, in x2c-TZVPPall, plus MP2's change on going to x2c-QZVPPall with added diffuse functions. Hf to Hg instead have cc-pwCVTZ-PP and cc-pwCVQZ-PP, with core potentials. The valence is correlated, with any shells just under it, and the rest is frozen. It isn't extrapolated to a complete basis.", "thermal_terms": "An ideal gas at 1 bar, of rigid rotors with PBE0-D3(BJ)'s unscaled harmonic vibrations. The entropy of modes under about 100 cm⁻¹ is damped by Grimme's formula. Only one conformer counts, so entropies and free energies of floppy molecules are rough. All the methods share these terms, and the spin–orbit shift.", "charges_and_bond_orders": "Intrinsic charges and spin populations come from the DFT code's own form of intrinsic atomic orbitals, and bond orders are Wiberg–Mayer indices in similar orbitals.", "spin_orbit_coupling": "Its shift is that of self-consistent two-component PBE0, in a triple-zeta basis with spin–orbit core potentials on heavy atoms. A light degenerate radical has its first-order lowering instead, and a free F, Cl or Br atom has its hydride's shift plus that lowering (an atom's from the DFT code's built-in PBE atom)."}, "check_against_measurements": "This reaction counts as unchecked, as the check had too few cases like it. On 36 measured main-group bond enthalpies (nearly all to H, halogens or alkyls, and none of them to Ga or In), ωB97M-V is off by a mean of 10 kJ/mol (3.1%), and passes the marks that were set beforehand.", "check_of_the_search": "Of 139 random reactions that were searched again, with 2.5 times the effort and other random starts, 0 of 263 species and 2 of 32 saddles came out over 4 kJ/mol lower. The largest fall in a barrier was 41 kJ/mol (13%). The reaction enthalpies moved by a mean of 0.1 kJ/mol (0.04%). That leaves out 1 whose repeat hadn't ended.", "products_less_reactants": {"enthalpy_at_298_K_kJ_per_mol": {"ωB97M-V": 240.3, "PBE0-D3(BJ)": 244.4, "r²SCAN-D4": 235.2, "ωB97M(2)": 251.8, "CCSD(T)": 244.0}, "agreement": "The 5 values agree on its sign. They span 17 kJ/mol, or 7% of ωB97M-V's.", "its_parts_kJ_per_mol": {"ωB97M-V electronic energy": 269.2, "spin–orbit shift": -21.1, "PBE0-D3(BJ) zero-point energy": -8.5, "heating to 298 K": 0.7}, "PBE0-D3(BJ)_entropy_at_298_K_J_per_mol_K": 152, "ωB97M-V_Gibbs_energy_at_1_bar_kJ_per_mol": {"298 K": 195, "500 K": 162, "700 K": 129}, "D3(BJ)_dispersion's_part_of_PBE0's_value_kJ_per_mol": 7.4}, "the_broken_bond_in_PBE0-D3(BJ)": {"ligand": "NCO", "distances_Å": {"Te–N": 2.009}, "bond_order": 0.8, "relaxed_force_constant_N_per_m": 224, "ligand's_intrinsic_charge_e": -0.4, "ligand's_Bader_charge_e": -0.55, "electronic_energy_to_part_the_unrelaxed_fragments_kJ_per_mol": 275, "their_relaxation_afterwards_kJ_per_mol": {"the rest": 0, "the ligand": -2}}, "ceilings_on_the_rate": {"method": "A rough ceiling, as no path was searched: the equilibrium constant, times the rate at which the two products would rejoin if every collision of hard spheres 5 Å across did so, and at most kT/h. A barrier to rejoining, a change of spin or the need to line up makes the real rate lower, perhaps by powers of ten. It's the forward rate alone, in the high-pressure limit, so a small molecule at a reactor's pressure can be far slower, and a surface far faster. The rates aren't checked against measurements, and an error of 10 kJ/mol changes one 8-fold at 300 °C. The methods share their entropies, whose error can be tenfold too, and isn't in the spread.", "200 °C": {"log10_of_the_rate_per_s": {"ωB97M-V": -8.6, "PBE0-D3(BJ)": -9.0, "r²SCAN-D4": -8.0, "ωB97M(2)": -9.8, "CCSD(T)": -9.0}, "spread_across_methods_in_powers_of_ten": 1.8, "in_ωB97M-V": {"set_by": "the products' parting", "ΔH_kJ_per_mol": 239, "log10_of_the_prefactor_of_exp(−ΔH/RT)_per_s": 17.8}}, "300 °C": {"log10_of_the_rate_per_s": {"ωB97M-V": -3.9, "PBE0-D3(BJ)": -4.3, "r²SCAN-D4": -3.4, "ωB97M(2)": -5.0, "CCSD(T)": -4.3}, "spread_across_methods_in_powers_of_ten": 1.5, "in_ωB97M-V": {"set_by": "the products' parting", "ΔH_kJ_per_mol": 238, "log10_of_the_prefactor_of_exp(−ΔH/RT)_per_s": 17.8}}, "400 °C": {"log10_of_the_rate_per_s": {"ωB97M-V": -0.6, "PBE0-D3(BJ)": -1.0, "r²SCAN-D4": -0.2, "ωB97M(2)": -1.5, "CCSD(T)": -0.9}, "spread_across_methods_in_powers_of_ten": 1.3, "in_ωB97M-V": {"set_by": "the products' parting", "ΔH_kJ_per_mol": 237, "log10_of_the_prefactor_of_exp(−ΔH/RT)_per_s": 17.8}}}, "species": [{"species": "Te(NCO)2", "name": "bis(isocyanato)tellurium", "formula": "C2N2O2Te", "spin": "singlet", "starts_relaxed": {"by the learned potential": 32, "by DFT, until clearly higher": 5}, "in_PBE0-D3(BJ)": {"bonds_to_the_centre": [{"ligand": "NCO", "count": 2, "distances_Å": {"Te–N": 2.009}, "bond_order": 0.8, "relaxed_force_constant_N_per_m": 224, "ligand's_intrinsic_charge_e": -0.4}], "angles_degrees": {"N–Te–N": [97]}, "centre's_charge_e": {"intrinsic": 0.8, "Bader": 1.1}, "dipole_moment_D": 2.61, "highest_filled_level_eV": -6.73, "orbital_gap_eV": 4.3, "zero_point_energy_kJ_per_mol": 68.5, "entropy_at_298_K_J_per_mol_K": 384, "strongest_harmonic_infrared_bands_[cm⁻¹,km/mol]": [[454, 85], [641, 42], [1400, 99], [2297, 2269], [2335, 805]], "atoms_Å": "Te 0.000 0.000 0.000; O -3.447 -0.411 1.970; C -2.618 -0.562 1.172; N -1.820 -0.799 0.290; O 1.854 -3.353 1.117; C 1.416 -2.280 1.158; N 0.993 -1.152 1.311"}}, {"species": "Te(NCO)", "name": "(isocyanato)tellurium", "formula": "CNOTe", "spin": "doublet", "⟨S²⟩_in_ωB97M-V": 0.754, "starts_relaxed": {"by the learned potential": 16, "by DFT, until clearly higher": 3}, "in_PBE0-D3(BJ)": {"bonds_to_the_centre": [{"ligand": "NCO", "count": 1, "distances_Å": {"Te–N": 1.993}, "bond_order": 0.91, "relaxed_force_constant_N_per_m": 238, "ligand's_intrinsic_charge_e": -0.36}], "centre's_charge_e": {"intrinsic": 0.36, "Bader": 0.54}, "centre's_intrinsic_spin_population": 0.9, "dipole_moment_D": 1.91, "highest_filled_level_eV": -6.46, "orbital_gap_eV": 2.14, "zero_point_energy_kJ_per_mol": 33.2, "entropy_at_298_K_J_per_mol_K": 304, "strongest_harmonic_infrared_bands_[cm⁻¹,km/mol]": [[472, 32], [596, 22], [663, 20], [1415, 29], [2323, 1544]], "atoms_Å": "Te 0.000 0.000 0.000; O -3.852 1.163 -0.509; C -2.891 0.521 -0.387; N -1.959 -0.242 -0.270"}}, {"species": "NCO", "name": "the neutral radical of the isocyanato ligand", "formula": "CNO", "smiles": "[N]=C=O", "spin": "doublet", "⟨S²⟩_in_ωB97M-V": 0.764}], "run_times": ["search over shapes, conformers and spins, with the learned potential OrbMol-v2, 3 runs (3 to 7 atoms): 10 to 26 s each on 4 vCPUs (AMD EPYC).", "PBE0-D3(BJ) relaxations and vibrations, in the DFT code, 3 runs (3 to 7 atoms): 67 to 553 s each on 4 vCPUs (AMD EPYC, Intel Xeon).", "single points in four functionals, with PBE0's charges and bond orders, in the DFT code, 3 runs (3 to 7 atoms): 20 to 120 s each on 4 vCPUs (AMD EPYC).", "PBE0 single points without and with spin–orbit coupling, in the DFT code, 3 runs (3 to 7 atoms): 14 to 22 s each on 4 vCPUs (AMD EPYC).", "CCSD(T) in a triple-zeta basis, and MP2 in a quadruple-zeta one, in the DFT code (7 atoms): 51 s on 16 vCPUs (AMD EPYC).", "CCSD(T) in a triple-zeta basis, and MP2 in a quadruple-zeta one, in the DFT code (4 atoms): 71 s on 8 vCPUs (AMD EPYC).", "CCSD(T) in a triple-zeta basis, and MP2 in a quadruple-zeta one, in the DFT code (3 atoms): 20 s on 4 vCPUs (AMD EPYC).", "PBE0-D3(BJ) single points of the two unrelaxed fragments, in the DFT code (4 atoms): 12 s on 4 vCPUs (AMD EPYC)."]}